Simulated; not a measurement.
{"formula": "Rb3LuSi2O7", "space_group": "P6_3/mmc", "property": "relaxed structure and formation energy", "method": {"name": "r²SCAN", "program": "dft", "known_error": "On oxides and halides in our tests, it missed measured formation enthalpies by 0.07 eV per atom and volumes by 1% on average. Its competing phases and elements may have used any of our builds. Put on one zero, their energies agreed within 0.13 meV per atom in nine of ten, but about one magnetic run in fifty ended in another state."}, "notes": ["A learned potential took the relaxation's first steps, and DFT finished it. No distortion of lower symmetry was looked for, except any that an order of spins or orbitals brings, so the crystal may be unstable against one.", "The hull is built from a list of measured and predicted phases of these elements, in the same method. Most of those were relaxed by a learned potential and then loosely by DFT, which in a few left the potential's cell as it was.", "A label such as Rb1 counts that element's sites, in the structure's order.", "The formation energy is relative to bcc Rb, hcp Lu (ferromagnetic in r²SCAN, unlike the real metal; the moments lower that metal by about 25 meV per Lu atom), diamond Si and O₂ molecules.", "Our list of phases has no other structure of this formula, so none was compared.", "The gap in r²SCAN is typically 20 to 30% too narrow, by our tests."], "structure": {"cell": {"a": 5.817, "c": 13.964}, "sites": [["Rb", "2b", 0, 0, 0.25], ["Rb", "4f", "1/3", "2/3", 0.6001], ["Lu", "2a", 0, 0, 0], ["Si", "4f", "1/3", "2/3", 0.1302], ["O", "2c", "1/3", "2/3", 0.25], ["O", "12k", 0.1801, 0.3602, 0.0935]], "relaxed_in": "r²SCAN", "before_relaxation": {"source": "a guess, made by putting other elements into another crystal's structure, and relaxing or resizing it with learned potentials", "space_group": "P6_3/mmc", "cell": {"a": 5.81, "c": 13.958}, "sites": [["Rb", "2b", 0, 0, 0.25], ["Rb", "4f", "1/3", "2/3", 0.6], ["Lu", "2a", 0, 0, 0], ["Si", "4f", "1/3", "2/3", 0.1299], ["O", "2c", "1/3", "2/3", 0.25], ["O", "12k", 0.1799, 0.3598, 0.0932]]}}, "values": {"formation_energy_eV_per_atom": -2.898, "energy_above_hull_meV_per_atom": 0, "cohesive_energy_eV_per_atom": 5.65, "band_gap_eV": 4.38, "gap_is_direct": true, "least_direct_gap_eV": 4.38, "density_g_per_cm3": 4.87, "volume_Å3_per_atom": 15.74, "magnetic_order": "none", "dimensions_of_bonding": 3, "is_polar": false, "nearest_neighbours_Å": {"Si–O": 1.63, "Lu–O": 2.24, "Rb–O": 2.84}, "neighbours": {"Rb1": "9 O (6 at 2.84 and 3 at 3.36 Å)", "Rb2": "9 O (6 at 2.91 and 3 at 3.11 Å)", "Lu": "6 O at 2.24 Å [LuO₆ octahedron]", "Si": "4 O (3 at 1.63 and 1 at 1.67 Å) [SiO₄ tetrahedron]", "O1": "2 Si at 1.67 Å (180° apart) and 3 Rb at 3.36 Å", "O2": "1 Si at 1.63 Å, 1 Lu at 2.24 Å and 4 Rb (1 at 2.84, 2 at 2.91 and 1 at 3.11 Å)"}, "shortest_distances_of_other_pairs_Å": {"Rb–Si": 3.22, "Si–Si": 3.35, "Rb–Lu": 3.49, "Lu–Si": 3.82, "Rb–Rb": 3.96}, "lowest_mixture_of_other_formulas": [{"formula": "Rb2SiO3", "space_group": "P2_1/c", "share_of_atoms": 0.462, "formation_energy_eV_per_atom": -2.498, "structure_is_from": "the Materials Project"}, {"formula": "Rb3LuSi3O9", "space_group": "Pmn2_1", "share_of_atoms": 0.41, "formation_energy_eV_per_atom": -2.946, "structure_is_by_analogy": true}, {"formula": "Lu2O3", "space_group": "Ia-3", "share_of_atoms": 0.128, "formation_energy_eV_per_atom": -3.86, "structure_is_from": "the Materials Project"}], "energy_above_that_mixture_meV_per_atom": -42}, "notes_on_the_results": {"notes": ["Through its 6 O, Lu shares corners with 6 Si. Through its 4 O, Si shares corners with 3 Lu and 1 Si (Si–O–Si 180°). That count leaves out Rb.", "The relaxed crystal is itself among the listed phases, one built by analogy with a form of K₃LuSi₂O₇.", "No moments survive from a start with parallel spins.", "The band gap is direct, at Γ."]}, "run_times": {"relaxation_and_ground_state": ["The learned potential PET-MAD, first guess at the structure, which DFT may not use (26 atoms): 10 s on 4 vCPUs (AMD EPYC).", "r²SCAN single point, 2 runs (26 atoms): 66 s (147 k-points) and 67 s (32 k-points, spin-polarised) on 4 vCPUs (Intel Xeon).", "r²SCAN relaxation (26 atoms, 32 k-points, 5 steps): 24 s on 16 vCPUs (Intel Xeon).", "r²SCAN single point with band energies (26 atoms, 32 k-points, bands at 40 k-points): 16 s on 16 vCPUs (Intel Xeon).", "r²SCAN single point with band energies (26 atoms, 32 k-points, bands at 4 k-points): 41 s on 4 vCPUs (Intel Xeon).", "Together these used 23 vCPU-minutes."]}}